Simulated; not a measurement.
{"formula": "KTlMnBr4", "space_group": "P2_1/m", "property": "altermagnetism and spin splitting", "method": {"name": "r²SCAN+U+rVV10 (U = 1.7 eV on Mn)", "program": "dft", "known_error": "Its classing of a given order agreed with a second analysis for all 137 antiferromagnets in our tests, so it is as sure as the calculated order and structure."}, "notes": ["These values belong to the calculated collinear order, which may well not be the real one, and another order would have others.", "In the calculated order, spins are opposed in half of the Mn–Mn pairs at 5.82 Å and in half at 6.50 Å. The real crystal's pattern can be another.", "The values leave out spin–orbit coupling.", "The remaining notes are on the crystal's structure and ground state.", "In our tests on five chlorides and bromides, the gap in r²SCAN with a U was up to 1.5 eV too narrow.", "With spin–orbit coupling a gap in r²SCAN+U+rVV10 is usually too narrow, so it needn't be nearer the real one than the gap without.", "r²SCAN+U+rVV10 can choose the wrong magnetic order, or give one to a crystal that really has none."], "structure": {"cell": {"a": 7.445, "b": 7.35, "c": 8.921, "beta": 108.1}, "sites": [["K", "2e", 0.2271, 0.25, 0.0583], ["Tl", "2e", 0.2566, 0.25, 0.5637], ["Mn", "2e", 0.7746, 0.25, 0.2], ["Br", "2e", 0.584, 0.25, 0.3848], ["Br", "2e", 0.5854, 0.25, 0.9142], ["Br", "4f", -0.0069, 0.0078, 0.7434]], "relaxed_in": "r²SCAN+U+rVV10 (U = 1.7 eV on Mn)", "starting_structure": "a calculated one from the Alexandria database"}, "values": {"is_altermagnet": false, "largest_spin_moment_within_a_sphere_μB": 4.39}, "ground_state": {"method": "r²SCAN+U+rVV10", "program": "dft", "energy_above_hull_meV_per_atom": 45, "magnetic_order": "antiferromagnetic"}, "notes_on_the_results": {"notes": ["It isn't an altermagnet, since a translation takes one spin's atoms to the other's, which makes the two spins' bands the same at every k-point. None of the orders that were searched is one."]}}